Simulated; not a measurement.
{"series": "Al adatoms at steps of Al", "what_changes": "the step", "about": "These values are gathered from the members' own records, and the series may have further members that aren't given here. A pair of members is compared in the methods that have both. The methods disagree on it if two put it in opposite orders, each by more than any stated margin, and it's otherwise too close to tell if one is within that margin. Signs are counted likewise. A percentage is null where the mean size is within the margin. Agreement between methods doesn't show that they're right.", "quantities": [{"quantity": "barrier for hopping along the step's foot, in eV", "methods_and_checks": ["Plane-wave PAW in the DFT code. Sites and paths were searched on a learned potential that was corrected to each member's first method, and were converged in every semilocal one, while any hybrid's values are single points. The steps lie only four to six rows apart, and wider terraces weren't tried. That, the slab's thinness and its k-mesh can each move a small value by a large part of itself. A barrier for hopping is the highest saddle on the lowest route that was found from the adatom's lowest site to a copy of it, less that site's energy. Against 5 measured barriers along steps, r²SCAN+rVV10's median error is 35% (0.27 eV), and against 10 measured Ehrlich–Schwoebel barriers it is 0.15 eV (120% of their mean size), with 0.68 eV the worst. PBEsol's are 39% and 136%, and RPBE's 30% and 98%. Always guessing the median measured value would err by 18% and 0.05 eV (44%), so both miss our marks. It was noticed afterwards that one measured descent probably counts from a trap at the step's brink. Counted so, r²SCAN+rVV10's median error falls to 0.10 eV (85%), which still misses. Real steps have kinks, at which descent can be easier."], "members": [{"member": "a B step (with a triangular microfacet) of Al(111)", "r²SCAN+rVV10": 0.456, "PBEsol": 0.407, "RPBE": 0.385}, {"member": "a close-packed step of Al(100)", "r²SCAN+rVV10": 0.316, "PBEsol": 0.275, "RPBE": 0.259}, {"member": "an A step (with a square microfacet) of Al(111)", "r²SCAN+rVV10": 0.413, "PBEsol": 0.352, "RPBE": 0.345}], "agreement": {"margin": 0.02, "all methods": {"on_each_member's_sign": {"agree": 3, "disagree": 0}, "on_each_pair's_order": {"agree": 3, "disagree": 0}}, "PBEsol against r²SCAN+rVV10": {"on_each_member's_sign": {"agree": 3, "disagree": 0}, "on_each_pair's_order": {"agree": 3, "disagree": 0}, "mean_difference": -0.0503, "mean_absolute_difference_as_percent_of_the_mean_size": 12.7, "mean_absolute_difference_in_changes_between_members_as_percent_of_their_mean_size": 14.3}, "RPBE against r²SCAN+rVV10": {"on_each_member's_sign": {"agree": 3, "disagree": 0}, "on_each_pair's_order": {"agree": 3, "disagree": 0}, "mean_difference": -0.0653, "mean_absolute_difference_as_percent_of_the_mean_size": 16.5, "mean_absolute_difference_in_changes_between_members_as_percent_of_their_mean_size": 10.0}}}, {"quantity": "Ehrlich–Schwoebel barrier, by a hop, in eV", "methods_and_checks": ["Plane-wave PAW in the DFT code. Sites and paths were searched on a learned potential that was corrected to each member's first method, and were converged in every semilocal one, while any hybrid's values are single points. The steps lie only four to six rows apart, and wider terraces weren't tried. That, the slab's thinness and its k-mesh can each move a small value by a large part of itself. An Ehrlich–Schwoebel barrier is the descent's saddle less that of the terrace's hop. Against 5 measured barriers along steps, r²SCAN+rVV10's median error is 35% (0.27 eV), and against 10 measured Ehrlich–Schwoebel barriers it is 0.15 eV (120% of their mean size), with 0.68 eV the worst. PBEsol's are 39% and 136%, and RPBE's 30% and 98%. Always guessing the median measured value would err by 18% and 0.05 eV (44%), so both miss our marks. It was noticed afterwards that one measured descent probably counts from a trap at the step's brink. Counted so, r²SCAN+rVV10's median error falls to 0.10 eV (85%), which still misses. Real steps have kinks, at which descent can be easier."], "members": [{"member": "a B step (with a triangular microfacet) of Al(111)", "r²SCAN+rVV10": 0.196, "PBEsol": 0.192, "RPBE": 0.088}, {"member": "a close-packed step of Al(100)", "r²SCAN+rVV10": 0.203, "PBEsol": 0.216, "RPBE": 0.141}, {"member": "an A step (with a square microfacet) of Al(111)", "r²SCAN+rVV10": 0.368, "PBEsol": 0.382, "RPBE": 0.298}], "agreement": {"margin": 0.02, "all methods": {"on_each_member's_sign": {"agree": 3, "disagree": 0}, "on_each_pair's_order": {"agree": 2, "disagree": 0, "too_close_to_tell": 1}}, "PBEsol against r²SCAN+rVV10": {"on_each_member's_sign": {"agree": 3, "disagree": 0}, "on_each_pair's_order": {"agree": 2, "disagree": 0, "too_close_to_tell": 1}, "mean_difference": 0.00767, "mean_absolute_difference_as_percent_of_the_mean_size": 4.0, "mean_absolute_difference_in_changes_between_members_as_percent_of_their_mean_size": 10.5}, "RPBE against r²SCAN+rVV10": {"on_each_member's_sign": {"agree": 3, "disagree": 0}, "on_each_pair's_order": {"agree": 2, "disagree": 0, "too_close_to_tell": 1}, "mean_difference": -0.08, "mean_absolute_difference_as_percent_of_the_mean_size": 31.3, "mean_absolute_difference_in_changes_between_members_as_percent_of_their_mean_size": 26.7}}}, {"quantity": "Ehrlich–Schwoebel barrier, by exchange, in eV", "methods_and_checks": ["Plane-wave PAW in the DFT code. Sites and paths were searched on a learned potential that was corrected to each member's first method, and were converged in every semilocal one, while any hybrid's values are single points. The steps lie only four to six rows apart, and wider terraces weren't tried. That, the slab's thinness and its k-mesh can each move a small value by a large part of itself. An Ehrlich–Schwoebel barrier is the descent's saddle less that of the terrace's hop. Against 5 measured barriers along steps, r²SCAN+rVV10's median error is 35% (0.27 eV), and against 10 measured Ehrlich–Schwoebel barriers it is 0.15 eV (120% of their mean size), with 0.68 eV the worst. PBEsol's are 39% and 136%, and RPBE's 30% and 98%. Always guessing the median measured value would err by 18% and 0.05 eV (44%), so both miss our marks. It was noticed afterwards that one measured descent probably counts from a trap at the step's brink. Counted so, r²SCAN+rVV10's median error falls to 0.10 eV (85%), which still misses. Real steps have kinks, at which descent can be easier."], "members": [{"member": "a B step (with a triangular microfacet) of Al(111)", "r²SCAN+rVV10": 0.076, "PBEsol": 0.03, "RPBE": 0.041}, {"member": "a close-packed step of Al(100)", "r²SCAN+rVV10": -0.195, "PBEsol": -0.24, "RPBE": -0.2}, {"member": "an A step (with a square microfacet) of Al(111)", "r²SCAN+rVV10": -0.035, "PBEsol": -0.04, "RPBE": -0.027}], "agreement": {"margin": 0.02, "all methods": {"on_each_member's_sign": {"agree": 3, "disagree": 0}, "on_each_pair's_order": {"agree": 3, "disagree": 0}}, "PBEsol against r²SCAN+rVV10": {"on_each_member's_sign": {"agree": 3, "disagree": 0}, "on_each_pair's_order": {"agree": 3, "disagree": 0}, "mean_difference": -0.032, "mean_absolute_difference_as_percent_of_the_mean_size": 31.4, "mean_absolute_difference_in_changes_between_members_as_percent_of_their_mean_size": 15.1}, "RPBE against r²SCAN+rVV10": {"on_each_member's_sign": {"agree": 3, "disagree": 0}, "on_each_pair's_order": {"agree": 3, "disagree": 0}, "mean_difference": -0.0107, "mean_absolute_difference_as_percent_of_the_mean_size": 15.7, "mean_absolute_difference_in_changes_between_members_as_percent_of_their_mean_size": 15.9}}}, {"quantity": "energy at the step's foot, from the terrace, in eV", "methods_and_checks": ["Plane-wave PAW in the DFT code. Sites and paths were searched on a learned potential that was corrected to each member's first method, and were converged in every semilocal one, while any hybrid's values are single points. The steps lie only four to six rows apart, and wider terraces weren't tried. That, the slab's thinness and its k-mesh can each move a small value by a large part of itself. It is negative where the step's foot binds the adatom more strongly than the terrace does. It wasn't checked against measurements."], "members": [{"member": "a B step (with a triangular microfacet) of Al(111)", "r²SCAN+rVV10": -0.714, "PBEsol": -0.702, "RPBE": -0.593}, {"member": "a close-packed step of Al(100)", "r²SCAN+rVV10": -0.321, "PBEsol": -0.319, "RPBE": -0.24}, {"member": "an A step (with a square microfacet) of Al(111)", "r²SCAN+rVV10": -0.827, "PBEsol": -0.76, "RPBE": -0.645}], "agreement": {"margin": 0.02, "all methods": {"on_each_member's_sign": {"agree": 3, "disagree": 0}, "on_each_pair's_order": {"agree": 3, "disagree": 0}}, "PBEsol against r²SCAN+rVV10": {"on_each_member's_sign": {"agree": 3, "disagree": 0}, "on_each_pair's_order": {"agree": 3, "disagree": 0}, "mean_difference": 0.027, "mean_absolute_difference_as_percent_of_the_mean_size": 4.4, "mean_absolute_difference_in_changes_between_members_as_percent_of_their_mean_size": 12.8}, "RPBE against r²SCAN+rVV10": {"on_each_member's_sign": {"agree": 3, "disagree": 0}, "on_each_pair's_order": {"agree": 3, "disagree": 0}, "mean_difference": 0.128, "mean_absolute_difference_as_percent_of_the_mean_size": 20.6, "mean_absolute_difference_in_changes_between_members_as_percent_of_their_mean_size": 20.0}}}, {"quantity": "adsorption energy at the step's foot, in eV", "methods_and_checks": ["Plane-wave PAW in the DFT code. Sites and paths were searched on a learned potential that was corrected to each member's first method, and were converged in every semilocal one, while any hybrid's values are single points. The steps lie only four to six rows apart, and wider terraces weren't tried. That, the slab's thinness and its k-mesh can each move a small value by a large part of itself. An adsorption energy is from the clean slab and the free atom, and is negative where the atom binds. Against 26 measured adsorption energies of metal atoms, nearly all on metals, r²SCAN+rVV10's median error is 26% (0.53 eV; always guessing the measured median gives 15%), and it binds too strongly in 21. That misses our mark of 10%."], "members": [{"member": "a B step (with a triangular microfacet) of Al(111)", "r²SCAN+rVV10": -3.468, "PBEsol": -3.538, "RPBE": -2.921}, {"member": "a close-packed step of Al(100)", "r²SCAN+rVV10": -3.482, "PBEsol": -3.533, "RPBE": -2.924}, {"member": "an A step (with a square microfacet) of Al(111)", "r²SCAN+rVV10": -3.634, "PBEsol": -3.68, "RPBE": -3.059}], "agreement": {"margin": 0.02, "all methods": {"on_each_member's_sign": {"agree": 3, "disagree": 0}, "on_each_pair's_order": {"agree": 2, "disagree": 0, "too_close_to_tell": 1}}, "PBEsol against r²SCAN+rVV10": {"on_each_member's_sign": {"agree": 3, "disagree": 0}, "on_each_pair's_order": {"agree": 2, "disagree": 0, "too_close_to_tell": 1}, "mean_difference": -0.0557, "mean_absolute_difference_as_percent_of_the_mean_size": 1.6, "mean_absolute_difference_in_changes_between_members_as_percent_of_their_mean_size": 14.5}, "RPBE against r²SCAN+rVV10": {"on_each_member's_sign": {"agree": 3, "disagree": 0}, "on_each_pair's_order": {"agree": 2, "disagree": 0, "too_close_to_tell": 1}, "mean_difference": 0.56, "mean_absolute_difference_as_percent_of_the_mean_size": 15.9, "mean_absolute_difference_in_changes_between_members_as_percent_of_their_mean_size": 16.9}}}]}